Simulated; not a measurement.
{"formula": "Hf4Pd2In5", "space_group": "P2/m", "property": "Bader charges", "method": {"name": "r²SCAN, with Bader's analysis of the density", "program": "our DFT code", "known_error": "In our tests on over 100 crystals, our DFT code's and VASP's mean charges of an element differed by 0.01 e in the median, and by about 0.3 e at most, in perchlorates, where our DFT code's match a calculation with all the electrons."}, "notes": ["Sites are numbered by element in the order of the structure's list, and are given only where an element's atoms differ by 0.05 e or more.", "A Bader charge is not an oxidation state: in a salt it's usually smaller, and in an alloy it also counts how the atoms share the space.", "Our own script averages the atoms' charges, and gives any maximum of the density on a bond between two like atoms of a non-metal or metalloid to those atoms.", "Electrons between the atoms, as in an electride, count as an atom's unless the density has a maximum there.", "The values leave out spin–orbit coupling."], "structure": {"cell": {"a": 7.564, "b": 3.259, "c": 9.328, "beta": 93.76}, "sites": [["Hf", "2m", 0.2776, 0, 0.5667], ["Hf", "2m", 0.3094, 0, 0.139], ["Pd", "2n", 0.4211, 0.5, 0.3647], ["In", "1b", 0, 0.5, 0], ["In", "2n", 0.0396, 0.5, 0.329], ["In", "2n", 0.3425, 0.5, 0.8586]], "relaxed_in": "r²SCAN", "starting_structure": "a calculated one from the Alexandria database"}, "values": {"mean_charges_e": {"Hf": 1.37, "Pd": -1.46, "In": -0.51}, "charges_of_unlike_sites_e": {"Hf1": 1.44, "Hf2": 1.3}, "mean_basin_volumes_Å3": {"Hf": 16.2, "Pd": 20.8, "In": 24.7}}, "ground_state": {"method": "r²SCAN", "program": "our DFT code", "energy_above_hull_meV_per_atom": 38, "magnetic_order": "none"}, "run_times": {"this_property": ["Our DFT code, r²SCAN single point with Bader charges (11 atoms, 400 k-points): 33 s on 16 vCPUs (AMD EPYC)."]}}